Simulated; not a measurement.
{"formula": "LaNi3", "space_group": "R-3m", "property": "optical response and colour of a metal", "method": {"name": "r²SCAN", "program": "dft", "known_error": "In our tests on 21 metals, its reflectance near 633 nm missed the measured one by 4 percentage points in the median, but by 19 to 28 in copper, TiN and AuAl₂, and in an earlier test by 38 in VN."}, "notes": ["The spectrum is that of independent particles, without local fields or spin–orbit coupling. The free electrons' damping isn't calculated, but taken as 0.1 eV. The transitions between bands are smeared by 0.1 eV, and their lifetimes, which would smooth peaks and dips, are left out.", "A reflectance is a flat surface's at normal incidence, and the colour is that of its mirror reflection in daylight. They and ε are means over polarisations. The film is free-standing and has that mean ε, and the sunlight is AM1.5G. The sphere is far smaller than the wavelength, and a value for a range is a mean over photon energy.", "These are the figures of the magnetic order that is given, and can change much with that order. The plasma energy and colour can be far off if the moments are false. r²SCAN misplaces the f levels of La, so the transitions from or to them are unreliable.", "The lowest plasmon is taken as the first energy at which ε₁ rises through zero with an ε₂ under 2, or under 5 if that zero is sharp. The strongest peak of energy loss can lie far higher. Over 8 eV ε₁ often grazes zero, so the plasmon can be many eV wide, and another zero could have counted. Its energy hasn't been tested against measurement.", "The remaining notes are on the crystal's structure and ground state.", "A crystal with this formula and space group has been made, but this one began from another, predicted structure, and needn't have the same arrangement of atoms."], "caution": "The crystal's structure or ground state is in some doubt; see the notes after the results.", "structure": {"cell": {"a": 4.102, "c": 14.097}, "sites": [["La", "3a", 0, 0, 0], ["Ni", "3b", 0, 0, 0.5], ["Ni", "6c", 0, 0, 0.1877]], "relaxed_in": "r²SCAN", "starting_structure": "a calculated one from the Alexandria database"}, "values": {"unscreened_plasma_energy_of_free_electrons_eV": 4.41, "least_unscreened_plasma_energy_over_polarisations_eV": 2.69, "polarisation_of_plasmon_and_onset": "across c", "lowest_plasmon_eV": 8.84, "interband_onset_eV": null, "reflectance_percent": {"450 nm": 55, "550 nm": 52, "633 nm": 56, "650 nm": 57}, "permittivity_at_633_nm": {"ε1": -1.4, "ε2": 18}, "interband_ε2": {"0.5 eV": 32, "0.75 eV": 35, "1 eV": 29, "1.25 eV": 21, "1.5 eV": 21, "2 eV": 17, "3 eV": 13, "5 eV": 5.5}, "plasmonic_quality_−ε1/ε2_at_633_nm": 0.07, "colour_CIELAB": {"L*": 78, "a*": 2, "b*": -1, "C*": 3}, "sunlight_absorbed_by_an_opaque_piece_percent": 40, "daylight_through_a_10_nm_film_percent": 26, "width_of_hyperbolic_range_eV": 0.0, "absorption_of_a_small_sphere_in_water_um2_per_um3": {"400 to 700 nm": 17, "700 to 1350 nm": 4.8}, "mean_interband_ε2_from_800_to_2500_nm": 27}, "ground_state": {"method": "r²SCAN", "program": "dft", "energy_above_hull_meV_per_atom": 23, "magnetic_order": "ferromagnetic", "kind_of_order_is_decided_in_this_method": false}, "notes_on_the_results": {"notes": ["The free electrons' plasma energy is 4.41 eV (5.1 across c and 2.7 along c). The plasmon is given for light polarised across c, where the crystal conducts best. With the transitions between bands, the lowest plasmon lies at 8.84 eV, where that polarisation's ε₁ rises through zero and ε₂, with the free electrons' part, is 1.8.", "For light polarised across c, the ε₂ of the transitions between bands is already over 1 at 0.3 eV, the lowest energy that is looked at, so no onset is given. A clear window, in which it stays under 1 just above the plasmon, is looked for only where the plasmon lies under 5 eV.", "At 633 nm, by axis, ε is −4.9 + 15i across c and 5.8 + 25i along c. Depending on the polarisation, it reflects 57% across c and 54% along c, a contrast of 3 points.", "The absorption of a small sphere of it in water has no strong, clear peak between 0.5 and 5 eV, but rises to 102 μm² per μm³ by 5 eV. The sphere's plasmon needs ε₁ near −3.5 and a small ε₂.", "From 0.48 eV to 2.81 eV, ε₁ is negative for one polarisation and positive for another, and that is the widest of several such stretches. But to count as hyperbolic it has to be larger in size than ε₂ in both, and no such range is 0.05 eV wide. Within that stretch it comes nearest at 0.56 eV, where ε is −52 + 62i across c and 9.6 + 11i along c.", "The remaining notes are on the crystal's structure and ground state.", "Another structure of this formula, a measured one (COD 1539220) in space group R-3m too but with its atoms arranged differently, lies 16 meV per atom below the crystal.", "The magnetic order is undecided, since the lowest states are too close to rank with confidence. DFT often gives a metal weak moments that the real one lacks, so this one's may not be real."]}, "run_times": {"this_property": ["r²SCAN single point with independent-particle optics (4 atoms, 4,000 k-points, 82 bands, k·p interpolation between the k-points, spin-polarised): 89 s on 16 vCPUs (Intel Xeon)."]}}